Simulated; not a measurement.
{"material": "amorphous Ge₂₂Sb₁₂Se₆₆", "family": "selector and phase-change alloys", "design": {"base": "Se", "second": "Sb", "second_percent": 12, "third": "Ge", "third_percent": 22, "fourth": null, "fourth_percent": 0}, "nominal_atomic_percent": {"Ge": 22.0, "Sb": 12.0, "Se": 66.0}, "method": "A learned potential (a NEP) cooled 6 melts of about 100 atoms (starting temperature 1200 K) at 0.7 K/ps, under 0.3 GPa, and another, PET-MAD, annealed them. r²SCAN+rVV10 then relaxed each glass's atoms and volume at 0 K. The melts were cooled under a load, which was chosen to bring six trial glasses near their measured densities. So fast a quench leaves more disorder than a real glass has, and the composition may really crystallise or unmix. VASP then calculated the cells in r²SCAN+rVV10 at one k-point, without spin. A cell counts as relaxed if no force is over 0.15 eV/Å. A learned potential proposes how the ions follow a strain or a field, and directions in which it slides are pinned. That can leave one cell's modulus a fifth too high. The moduli are Voigt's averages, an upper bound. Neighbours are counted within 0.4 Å of the sum of their covalent radii but not across four-membered rings, and their means are over the atoms. The mean bond length averages each kind of bond's median. The formation energy is from the elements' crystals and molecules, whose runs had their own cutoff and k-meshes, with no correction. The electrons' responses are plain r²SCAN's. The spectrum is of independent electrons on a finer mesh, with the empty bands raised by HSE06's shift. Tauc's line is fitted where α is 100,000 to 400,000 per cm. The index is at 1550 nm, from that spectrum alone. The index leaves out the defects' absorption, below the Tauc gap or under 0.25 eV in r²SCAN. A nearly gapless cell's index can be a fifth from the others'.", "check_against_measurements": {"summary": "Against measurements on chalcogenide films and glasses, this method's mean error, and its root-mean-square error in a change, were: density 3% low and 4% (32 cases, and 1 with no value); Young's modulus 14% low and 20% (32 cases); index 7% high and 11% (18 cases); dielectric constant κ 4% high and 24% (8 cases, and 2 with no value); Tauc gap 22% low and 29% (27 cases). Over amorphous materials of all sorts, they were 1% high and 2% for 50 bond lengths, and 1% high and 13% for 53 coordination numbers. Between like materials the Tauc gap did no better than predicting no change. There were too few cases to judge dielectric constant κ. No formation energy or thermal conductivity was compared.", "properties": {"density": {"bar": "met", "least_change_taken_as_resolved": "10%"}, "Young's modulus": {"bar": "missed, with an error in a change of 20%, against a bar of 13% and 44% for predicting no change", "least_change_taken_as_resolved": "22%"}, "refractive index": {"bar": "missed, with an error in a change of 11%, against a bar of 3.5% and 22% for predicting no change", "least_change_taken_as_resolved": "13%"}, "mean bond length": {"bar": "missed, with an error in a change of 2.7% among films, against a bar of 2% and 22% for predicting no change", "least_change_taken_as_resolved": "4%"}, "mean coordination number": {"bar": "missed, with an error in a change of 13% (15% among films), against a bar of 10% and 69% for predicting no change", "least_change_taken_as_resolved": "17%"}}, "failed": {"Tauc gap, between like materials": "an error in a change of 29%, against a bar of 9% and 24% for predicting no change"}}, "remarks": ["Tauc's line is fitted to the cells' mean r²SCAN spectrum of independent electrons, raised by that much, where α is 100,000 to 400,000 cm⁻¹."], "density_g_per_cm3": {"mean": 4.458, "standard_error": 0.025, "cells": 6}, "youngs_modulus_gpa": {"mean": 15.206, "standard_error": 0.72, "cells": 5}, "refractive_index": {"mean": 2.62, "standard_error": 0.022, "cells": 4}, "static_dielectric_constant": {"mean": 11.836, "standard_error": 0.769, "cells": 3}, "tauc_gap_ev": {"mean": 1.717, "standard_error": 0.052, "cells": 4}, "mean_coordination": {"mean": 2.577, "standard_error": 0.006, "cells": 6}, "mean_bond_length_angstrom": {"mean": 2.45, "standard_error": 0.001, "cells": 6}, "formation_energy_ev_per_atom": {"mean": -0.203, "standard_error": 0.002, "cells": 6}, "reuss_lower_bound_on_youngs_modulus_gpa": 12.687, "neighbours": {"Ge": {"Se": {"number": 3.962, "median_distance_angstrom": 2.378}}, "Sb": {"Se": {"number": 3.056, "median_distance_angstrom": 2.633}}, "Se": {"Ge": {"number": 1.321, "median_distance_angstrom": 2.378}, "Sb": {"number": 0.556, "median_distance_angstrom": 2.633}, "Se": {"number": 0.141, "median_distance_angstrom": 2.36}}}, "spectrum": {"note": "Near and below the gap it includes the defect states that so fast a quench leaves.", "photon_energy_ev": [0.7, 1.2, 1.7, 2.2, 2.7, 3.2, 3.7, 4.2, 4.7], "epsilon_2": [0.0, 0.0, 0.082, 1.179, 4.037, 6.349, 7.497, 8.073, 8.005]}, "notes_on_the_results": {"remarks": ["Cell 2 gave no elastic constants. They came out unstable, which this method's noise can cause.", "Cell 4 gave no response to a field. The electrons didn't reach self-consistency.", "HSE06's highest filled and lowest empty levels at Γ, which may be a defect's, lie 1.89, 1.33, 1.90, 1.76 eV apart in the cells. It puts the six levels on each side of the gap 0.53 eV further apart, on average, than r²SCAN does.", "The cells' own indices are 2.576, 2.670, 2.590, 2.641, and those cells' mean density is 4.447 g/cm³."]}, "run_times": ["melt and quench on a learned NEP in LAMMPS, and an anneal on PET-MAD-S 1.6, 6 runs (100 atoms): 985 to 1,060 s each on 4 vCPUs (AMD EPYC).", "r²SCAN+rVV10 relaxation in VASP, 6 runs (100 atoms): 434 to 965 s each on 16 vCPUs (AMD EPYC).", "r²SCAN response to a field in VASP, 3 runs (100 atoms): 1,310 to 2,945 s each on 16 vCPUs (AMD EPYC, Intel Xeon).", "r²SCAN+rVV10 force constants in VASP, 3 runs (100 atoms): 509 to 979 s each on 16 vCPUs (AMD EPYC).", "r²SCAN+rVV10 elastic constants in VASP, 5 runs (100 atoms): 884 to 2,515 s each on 16 vCPUs (AMD EPYC, Intel Xeon).", "HSE06 levels in VASP, 4 runs (100 atoms): 194 to 315 s each on 16 vCPUs (AMD EPYC).", "r²SCAN optical spectrum in VASP, 4 runs (100 atoms): 426 to 662 s each on 16 vCPUs (AMD EPYC, Intel Xeon).", "r²SCAN+rVV10 elastic constants in VASP, with no result: 1,836 s on 16 vCPUs (AMD EPYC).", "r²SCAN response to a field in VASP, with no result: 8,294 s on 16 vCPUs (AMD EPYC)."]}